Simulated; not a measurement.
{"formula": "Cu4NiSe4", "space_group": "I-42m", "property": "altermagnetism and spin splitting", "method": {"name": "r²SCAN", "program": "dft", "known_error": "Its classing of a given order agreed with a second analysis for all 137 antiferromagnets in our tests, so it is as sure as the calculated order and structure."}, "notes": ["In the calculated order, spins are opposed in half of the Ni–Ni pairs at 5.51 Å and in half at 6.78 Å. The real crystal's pattern can be another.", "The remaining notes are on the crystal's structure and ground state.", "r²SCAN can give a metal moments that are too large, or that the real one lacks, and can choose the wrong order."], "caution": "The crystal's structure or ground state is in some doubt; see the notes after the results.", "values": {"is_altermagnet": false, "largest_spin_moment_within_a_sphere_μB": 0.8}, "structure": {"cell": {"a": 5.506, "c": 11.111}, "sites": [["Cu", "4c", 0, 0.5, 0], ["Cu", "4e", 0, 0, 0.2424], ["Ni", "2a", 0, 0, 0], ["Se", "8i", 0.2464, 0.2464, 0.3755]], "relaxed_in": "r²SCAN", "starting_structure": "a calculated one from the Alexandria database"}, "ground_state": {"method": "r²SCAN", "program": "dft", "energy_above_hull_meV_per_atom": 48, "magnetic_order": "antiferromagnetic"}, "notes_on_the_results": {"notes": ["It isn't an altermagnet, since a translation takes one spin's atoms to the other's, which makes the two spins' bands the same at every k-point. None of the orders that were searched is one.", "The remaining notes are on the crystal's structure and ground state.", "In its magnetic order, a distortion shifts atoms by up to 0.01 Å, which is averaged out in the structure that is given."]}}